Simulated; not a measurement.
{"formula": "Li3Mg2WO6", "space_group": "C2/m", "property": "Bader charges", "method": {"name": "r²SCAN+U (U = 3 eV on W), with Bader's analysis of the density", "program": "our DFT code", "known_error": "In our tests on over 100 crystals, our DFT code's and VASP's mean charges of an element differed by 0.01 e in the median, and by about 0.3 e at most, in perchlorates, where our DFT code's match a calculation with all the electrons."}, "notes": ["Sites are numbered by element in the order of the structure's list, and are given only where an element's atoms differ by 0.05 e or more.", "A Bader charge is not an oxidation state: in a salt it's usually smaller, and in an alloy it also counts how the atoms share the space.", "Our own script averages the atoms' charges, and gives any maximum of the density on a bond between two like atoms of a non-metal or metalloid to those atoms.", "The values leave out spin–orbit coupling.", "The remaining notes are on the crystal's structure and ground state.", "The gap in r²SCAN+U may be too narrow, but a U on Mo or W can also open a gap in a crystal that is really a metal.", "The magnetic orders were compared without spin–orbit coupling, which is strong on W, and can change which is lowest.", "r²SCAN+U can choose the wrong magnetic order, or give one to a crystal that really has none.", "A U can give moments to a compound with one d electron that really has none, as it does the metal SrVO₃, and VO₂, whose ions really pair."], "caution": "The crystal's structure or ground state is in some doubt; see the notes after the results.", "values": {"mean_charges_e": {"Li": 0.91, "Mg": 1.75, "W": 2.8, "O": -1.5}, "charges_of_unlike_sites_e": {"O1": -1.45, "O2": -1.53}, "mean_basin_volumes_Å3": {"Li": 3.0, "Mg": 4.4, "W": 9.5, "O": 14.1}}, "structure": {"cell": {"a": 5.134, "b": 9.052, "c": 5.092, "beta": 108.87}, "sites": [["Li", "2a", 0, 0, 0], ["Li", "4g", 0, 0.3185, 0], ["Mg", "4h", 0, 0.1702, 0.5], ["W", "2d", 0, 0.5, 0.5], ["O", "4i", 0.2586, 0, 0.7194], ["O", "8j", 0.2372, 0.338, 0.7338]], "relaxed_in": "r²SCAN+U (U = 3 eV on W)", "starting_structure": "a calculated one from the Alexandria database"}, "ground_state": {"method": "r²SCAN+U", "program": "our DFT code", "energy_above_hull_meV_per_atom": 48, "magnetic_order": "antiferromagnetic"}, "notes_on_the_results": {"notes": ["The remaining notes are on the crystal's structure and ground state.", "The lowest calculated mixture of competing phases rests on the fitted energy of W, with which that metal's compounds are usually off by 0.1 eV for each of its atoms, and seldom by over 0.3. Alloys and other metal-rich compounds of W are left out in r²SCAN+U, and one of them might lower the mixture."]}, "run_times": {"this_property": ["Our DFT code, r²SCAN+U single point with Bader charges (24 atoms, 192 k-points, spin-polarised): 40 s on 16 vCPUs (Intel Xeon)."]}}